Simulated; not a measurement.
{"formula": "BaPdS2", "space_group": "Cmcm", "property": "point defect", "of": {"defect": "interstitial S"}, "method": {"name": "DD-RSH-CAM supercell at one k-point, with the atoms held where r²SCAN+rVV10 left them after a search in PBEsol, and corrected for its size", "program": "VASP 6.6.1, with our DFT code for the band gap and the permittivities, our DFT code for the step to the valence-band top, our DFT code for the search for higher spins, and pydefect 0.10.1 for the correction", "known_error": "This sort of defect wasn't checked systematically, but donors' levels deeper than 0.1 eV were 0.4 eV from measured ones on average, and anion vacancies' 0.2 eV. Any check of this hybrid's levels against measurement, here or in the notes, used r²SCAN's step from the supercell's highest filled level to the valence-band top. None was repeated with the hybrid's own step, which is used here. That step is calculated in our DFT code, and is taken to be the same in VASP."}, "notes": ["Those differ slightly, which adds to the error of any difference between the runs, and can by itself fail a check.", "Only its likeliest places were calculated, so a lower one may have been missed. Only the nearest neighbours are listed, so longer bonds may be left out."], "caution": "Some of these results are doubtful; see the notes after them.", "structure": {"cell": {"a": 6.782, "b": 10.663, "c": 5.6}, "sites": [["Ba", "4c", 0, 0.3496, 0.25], ["Pd", "4a", 0, 0, 0], ["S", "8g", 0.2374, 0.0965, 0.25]], "relaxed_in": "r²SCAN+rVV10", "starting_structure": "a calculated one from the Materials Project"}, "values": {"host_band_gap_eV": 1.95, "stable_charges": [2, 0], "transition_levels": [{"charges": "+2/0", "above_valence_band_eV": 0.59, "below_conduction_band_eV": 1.36}]}, "ground_state": {"method": "r²SCAN+rVV10", "program": "our DFT code", "energy_above_hull_meV_per_atom": 15, "magnetic_order": "none"}, "notes_on_the_results": {"notes": ["Charges from +2 to −2 were calculated, in a supercell of 48 atoms whose images lie 10.7 Å apart. There, at one mean-value k-point, away from Γ, VASP relaxed 17 defect structures with PBEsol, and then, with r²SCAN+rVV10, the best at each charge that the defect held. A relaxation stops, often at its first step in the second functional, once it is predicted to gain under 4 meV more in the first or 8 meV in the second, and that gain is counted. One that runs out of steps may have up to 50 meV left. The size correction (after Kumagai and Oba) uses a static permittivity of 10 to 27 by axis, from our DFT code's perturbation theory with r²SCAN. That functional gives this crystal a direct gap of only 0.32 eV, so the permittivity is a rough one, from a coarse k-mesh that avoids the points of high symmetry.", "VASP then ran DD-RSH-CAM on five of the defect's structures and on the perfect cell, with the atoms held. Those are the states that were stable in r²SCAN or might become so, and the hybrid hasn't tested any other charge. The valence-band top is the perfect cell's highest level, moved by DD-RSH-CAM's own step from its k-point to the true top, and the gap of 1.9 eV is DD-RSH-CAM's by our DFT code. The step from the perfect cell's highest filled level to the valence-band top is 0.06 eV, by two DD-RSH-CAM runs in our DFT code on r²SCAN+rVV10's structures: the perfect supercell at its one k-point, and the crystal's own cell on a k-mesh. Having only one k-point shifts that level, usually downwards through the exact exchange, and counting the step from it cancels that error. DD-RSH-CAM's share of exact exchange falls from 100% at short range to 14% at long range, which is the inverse of the crystal's electronic permittivity, and is half way between at 0.4 Å. Where a band edge is made of d levels whose shell isn't full, DD-RSH-CAM's gap can be far too wide: by 1 to 3 eV in the monoxides from MnO to NiO (Liu et al., 2020, J. Phys.: Condens. Matter 32, 015502). In our tests it is 0.7 eV too wide in TiO₂, whose shell is empty, and in LiCoO₂, whose cobalt has no moment, it is 6.5 eV where HSE06 gives 4.2.", "As the Fermi level rises through the gap, the defect's charge goes from +2 to 0. (+2/0) lies 0.59 eV above the valence-band top and 1.36 eV below the conduction-band bottom. It takes more than one electron at once (negative U), and there the charge +1 lies 0.18 eV higher. No negative state was found to be stable in the gap (though the crossing (0/−1) lies only 0.49 eV inside the conduction band).", "Counting from the valence-band top, the study from r²SCAN+rVV10's energies, in HSE06's gap of 1.2 eV, has (+2/0) at 0.04 eV. That puts (+2/0) 1.16 eV below HSE06's conduction-band bottom.", "At a charge of 0, it has 1 S at 2.08 Å. At a charge of +2, it has 2 S at 2.13 Å.", "Where a closed shell's last filled and first empty orbitals lay close in energy and were at least partly localised, our DFT code relaxed it in r²SCAN+rVV10 both without spin and as a triplet. For the charge of +2, where they lay 0.32 eV apart, the triplet puts a hole into the valence band, and so isn't counted as a state of the defect; its total energy is 0.10 eV higher than the closed shell's. With the true, wider gap the defect might hold such a triplet, so the spin at +2 is unsure in r²SCAN+rVV10. For the charge of −2, where they lay 0.17 eV apart, the triplet lies 0.23 eV higher than the closed shell once the spread carriers have moved with the band edges (0.01 eV lower before). So the spin at −2 is unsure in r²SCAN+rVV10. Our DFT code then ran DD-RSH-CAM on both spins, each held at its own structure in r²SCAN+rVV10. In DD-RSH-CAM the triplet at +2 is 0.57 eV higher than the closed shell. At the closed shell's structure instead, the triplet lies 1.05 eV higher than the closed shell. In DD-RSH-CAM the triplet at −2 is 0.06 eV higher than the closed shell. That is too near for DD-RSH-CAM to settle the spin. At the closed shell's structure instead, the triplet lies 0.11 eV higher than the closed shell. No state with opposed spins and no net moment was sought.", "At a charge of +2, DD-RSH-CAM leaves a force of 0.9 eV/Å, net of any in the perfect cell, on an atom, so that state might gain up to some tenths of an eV by relaxing.", "The remaining notes are on the crystal's structure and ground state.", "In r²SCAN+rVV10, a gap as narrow as this crystal's is often half the real one, or less."]}, "run_times": {"this_property": ["Our DFT code, r²SCAN DFPT permittivity and Born charges with their ground state (8 atoms, 192 k-points, further k-points of its own for the field's response): 39 s on 16 vCPUs (AMD EPYC).", "Our DFT code, RPA@r²SCAN dielectric matrix at one q-point with its ground state (8 atoms, 4 k-points, 845 empty bands, 150 eV screening cutoff): 18 s on 16 vCPUs (AMD EPYC).", "Our DFT code, DD-RSH-CAM single point (8 atoms, 105 k-points): 77 s on 16 vCPUs (AMD EPYC).", "Our DFT code, DD-RSH-CAM's screened stand-in single point with band energies, 2 runs (8 atoms, 105 k-points, bands at 1 k-point): 1.8 to 2.1 min each on 16 vCPUs (AMD EPYC).", "Our DFT code, r²SCAN single point, 2 runs (8 atoms): 9 s (48 k-points) and 11 s (192 k-points) on 4 vCPUs (AMD EPYC).", "Our DFT code, r²SCAN single point with band energies, 3 runs (8 atoms): from 6 s (105 k-points, bands at 4 k-points) to 20 s (120 k-points, bands at 108 k-points) on 4 vCPUs (AMD EPYC), summing to 37 s.", "Our DFT code, HSE06 single point with band energies (8 atoms, 105 k-points, bands at 1 k-point): 78 s on 16 vCPUs (AMD EPYC).", "Our DFT code, r²SCAN DFPT permittivity and Born charges with their ground state (8 atoms, 48 k-points): 3.3 min on 4 vCPUs (AMD EPYC).", "Our DFT code, r²SCAN DFPT Γ-point phonons with their ground state (8 atoms, 48 k-points): 5.0 min on 16 vCPUs (AMD EPYC).", "pydefect, finite-size charge corrections, 27 runs: 2 to 4 s each on 4 vCPUs, summing to 62 s.", "Our DFT code, r²SCAN+rVV10 relaxation of a supercell's atoms, to compare its spins, 4 runs (49 atoms, 1 k-point): from 68 s (2 steps) to 8.7 min (spin-polarised, 7 steps) on 4 vCPUs (Intel Xeon), summing to 15 min.", "Our DFT code, DD-RSH-CAM single point of a supercell, to compare its spins, 6 runs (49 atoms, 1 k-point): from 1.7 min to 5.5 min (spin-polarised) on 4 vCPUs (Intel Xeon), summing to 24 min.", "Our DFT code, DD-RSH-CAM single point of the perfect supercell for the step to the valence-band top (48 atoms, 1 k-point): 96 s on 16 vCPUs (Intel Xeon).", "Our DFT code, DD-RSH-CAM single point with band edges for the step to the valence-band top (8 atoms, 125 k-points): 82 s on 16 vCPUs (Intel Xeon).", "Its runs, timed or not, include those on the perfect crystal, and the semilocal search for the defect's structures."]}}